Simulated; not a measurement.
{"formula": "InSiAs", "space_group": "Imm2", "property": "relaxed structure and formation energy", "method": {"name": "r²SCAN+rVV10", "program": "dft", "known_error": "On compounds with a large volume per atom in our tests, it missed measured formation enthalpies by 0.06 eV per atom and volumes by 1.7% on average. Its competing phases and elements may have used any of our builds. Put on one zero, their energies agreed within 0.13 meV per atom in nine of ten, but about one magnetic run in fifty ended in another state."}, "notes": ["A learned potential took the relaxation's first steps, and DFT finished it. No distortion of lower symmetry was looked for, except any that an order of spins or orbitals brings, so the crystal may be unstable against one.", "The hull is built from a list of measured and predicted phases of these elements, in the same method. Most of those were relaxed by a learned potential and then loosely by DFT, which in a few left the potential's cell as it was.", "A label such as Si1 counts that element's sites, in the structure's order.", "Our list of phases has no other structure of this formula, so none was compared."], "caution": "Some of these results are doubtful; see the notes after them.", "structure": {"cell": {"a": 4.079, "b": 12.426, "c": 5.942}, "sites": [["In", "4d", 0, 0.1576, 0], ["Si", "2a", 0, 0, 0.2834], ["Si", "2b", 0, 0.5, 0.9952], ["As", "4d", 0, 0.3431, 0.2215]], "relaxed_in": "r²SCAN+rVV10", "before_relaxation": {"source": "a calculated one from the Alexandria database", "space_group": "Imm2", "cell": {"a": 4.133, "b": 12.604, "c": 6.008}, "sites": [["In", "4d", 0, 0.1569, 0], ["Si", "2a", 0, 0, 0.2842], ["Si", "2b", 0, 0.5, 0.9944], ["As", "4d", 0, 0.3432, 0.2207]]}}, "values": {"formation_energy_eV_per_atom": -0.147, "energy_above_hull_meV_per_atom": 93, "cohesive_energy_eV_per_atom": 3.66, "band_gap_eV": 0.82, "gap_is_direct": false, "least_direct_gap_eV": 0.92, "density_g_per_cm3": 4.8, "volume_Å3_per_atom": 25.1, "magnetic_order": "none", "dimensions_of_bonding": 3, "is_polar": true, "nearest_neighbours_Å": {"Si–As": 2.37, "Si–Si": 2.4, "In–Si": 2.58}, "neighbours": {"In": "1 Si at 2.58 Å and 3 As (2 at 2.63 and 1 at 2.65 Å) [InSiAs₃ tetrahedron, angles 102 to 114°]", "Si1": "2 Si at 2.40 Å and 2 In at 2.58 Å", "Si2": "2 As at 2.37 Å and 2 Si at 2.40 Å", "As": "1 Si at 2.37 Å and 3 In (2 at 2.63 and 1 at 2.65 Å) [AsSiIn₃ tetrahedron, angles 102 to 116°]"}, "shortest_distances_of_other_pairs_Å": {"In–In": 3.92}, "lowest_mixture_of_other_formulas": [{"formula": "InAs", "space_group": "F-43m", "share_of_atoms": 0.667, "formation_energy_eV_per_atom": -0.36, "structure_is_from": "the Materials Project"}, {"formula": "Si", "share_of_atoms": 0.333}], "energy_above_that_mixture_meV_per_atom": 93}, "notes_on_the_results": {"notes": ["Through its 3 As, In shares corners with 6 In (In–As–In 102 to 108°). That count leaves out Si.", "The formation energy is relative to fcc In, diamond Si and grey As.", "No moments survive from a start with parallel spins.", "The band gap is indirect, from Γ to a point near k = (0, 1, 0.33). The least direct gap lies at Γ. Here k is in the reciprocal axes of the conventional cell.", "At its size, the gap in r²SCAN+rVV10 is typically 20 to 40% too narrow, by our tests, and can be under half the real one."]}, "run_times": {"relaxation_and_ground_state": ["The learned potential PET-MAD, first guess at the structure, which DFT may not use (6 atoms): 10 s on 4 vCPUs (Intel Xeon).", "r²SCAN+rVV10 single point, 2 runs (6 atoms): 5 s (64 k-points, spin-polarised) and 12 s (243 k-points) on 4 vCPUs.", "r²SCAN+rVV10 relaxation (6 atoms, 135 k-points, 6 steps): 9 s on 16 vCPUs (Intel Xeon).", "r²SCAN+rVV10 single point with band energies, 2 runs (6 atoms, 144 k-points): 7 s (bands at 11 k-points) and 13 s (bands at 163 k-points) on 4 vCPUs.", "Together these used 5.5 vCPU-minutes."]}}